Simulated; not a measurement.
{"formula": "Cu2SiSe3", "space_group": "Cc", "property": "surface energy and band edges", "of": {"face": "(0 0 1)", "terminations": ["Se, with 2 Se at 0.13 Å beneath it as cut", "2 Cu, with Si at 0.14 Å beneath it as cut"]}, "method": {"name": "r²SCAN on a slab", "program": "dft"}, "notes": ["The cut breaks 5.1 Cu–Se (2.38 to 2.40 Å) and 2.6 Si–Se (2.41 Å) bonds per nm², for the two new faces together.", "The slab's two sides differ, so its energy and stress are their means, and any pair of numbers is in the order of the terminations.", "The slab is bare and stoichiometric. A learned potential (PET-OMat) chose its cut.", "The remaining notes are on the crystal's structure and ground state.", "r²SCAN puts Cu's and Ag's filled d levels too high, so such a compound's gap is typically 0.6 to 1.1 eV too narrow, and can close."], "caution": "Some of these results are doubtful; see the notes after them.", "values": {"mean_surface_energy_J_per_m2": null, "ionisation_energy_eV": null, "electron_affinity_eV": null}, "structure": {"cell": {"a": 6.676, "b": 11.729, "c": 6.681, "beta": 108.48}, "sites": [["Cu", "4a", 0, 0.0869, 0], ["Cu", "4a", 0.0093, 0.2549, 0.5022], ["Si", "4a", 0.0264, 0.4152, 0.0232], ["Se", "4a", 0.383, 0.4153, 0.1219], ["Se", "4a", 0.3877, 0.0786, 0.1438], ["Se", "4a", 0.388, 0.2417, 0.6259]], "relaxed_in": "r²SCAN", "starting_structure": "a calculated one from the Materials Project", "slab": {"atoms": 36, "thickness_A": 19.0, "surface_cell": {"a": 6.68, "b": 6.75, "gamma": 119.6}}}, "ground_state": {"method": "r²SCAN", "program": "dft", "energy_above_hull_meV_per_atom": 19, "magnetic_order": "none"}, "notes_on_the_results": {"notes": ["As cut, the slab has an electric field inside, from a polar cut or from charge that passes between its sides, and it wasn't relaxed. Another termination of this face needn't have one. Such a field tilts a slab's levels, and makes its energy depend on its thickness. So its figures are unreliable, and none is given as a value."], "on_the_method": {"known_error": "None applies, since it gives no value."}}, "run_times": {"this_property": ["The learned potential PET-OMat, first guess at the structure, which DFT may not use (12 atoms): 9 s on 4 vCPUs (Intel Xeon).", "The learned potential PET-OMat, screening and relaxations of candidate slabs, 3 runs (at most 128 atoms): from 48 s (1 face) to 4.2 min (15 faces) on 16 vCPUs, summing to 6.1 min.", "r²SCAN single point, 14 runs: from 45 s (48 atoms, 6 k-points, cell with vacuum) to 30 min (72 atoms, 25 k-points, cell with vacuum) on 16 vCPUs, summing to 91 min.", "r²SCAN single point, 4 runs: from 43 s (12 atoms, 150 k-points) to 1.7 min (12 atoms, 162 k-points) on 4 vCPUs (AMD EPYC), summing to 5.2 min.", "r²SCAN single point, 4 runs (cell with vacuum): from 14 min (72 atoms, 45 k-points) to 27 min (108 atoms, 25 k-points) on 32 vCPUs (AMD EPYC), summing to 81 min.", "r²SCAN relaxation in a fixed cell, 7 runs (cell with vacuum): from 1.8 min (24 atoms, 16 k-points, 5 steps) to 52 min (72 atoms, 24 k-points, 4 steps) on 16 vCPUs, summing to 2.3 h.", "r²SCAN relaxation in a fixed cell (108 atoms, 16 k-points, cell with vacuum, 5 steps): 2.1 h on 32 vCPUs (Intel Xeon).", "r²SCAN single point with band energies (108 atoms, 25 k-points, bands at 14 k-points, cell with vacuum): 56 min on 32 vCPUs (Intel Xeon).", "r²SCAN single point with band energies, 2 runs (12 atoms, bands at 1 k-point): 32 s (4×4×4 k-mesh) and 34 s (80 k-points) on 4 vCPUs (AMD EPYC).", "r²SCAN single point with band energies (36 atoms, 25 k-points, bands at 20 k-points, cell with vacuum): 2.7 min on 16 vCPUs (AMD EPYC).", "HSE06 single point with band energies (12 atoms, 4×4×4 k-mesh, bands at 1 k-point): 1.7 min on 16 vCPUs (AMD EPYC).", "HSE06 single point (72 atoms, 4 k-points, cell with vacuum): 88 min on 32 vCPUs (AMD EPYC).", "HSE06 single point, 2 runs (cell with vacuum): 6.4 min (24 atoms, 9 k-points) and 3.5 h (48 atoms, 6 k-points) on 16 vCPUs (Intel Xeon).", "Together these used 309 vCPU-hours.", "These runs were for 4 cuts of its faces together."]}}